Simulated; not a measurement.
{"formula": "Ag8GeTe6", "space_group": "P1", "property": "a calculation that gave no result", "of": {"calculation": "an absorption spectrum with spin–orbit coupling", "settings": {"gap": "HSE06", "wavelength": 589, "thickness": 500}}, "method": {"name": "an absorption spectrum with spin–orbit coupling, for the crystal as relaxed in r²SCAN+rVV10", "program": "dft"}, "notes": ["The remaining notes are on the crystal's structure and ground state.", "The ground state's two gaps alone don't show whether spin–orbit coupling has inverted the bands.", "r²SCAN+rVV10 puts Cu's and Ag's filled d levels too high, so such a compound's gap is typically 0.6 to 1.1 eV too narrow, and can close.", "With spin–orbit coupling a gap in r²SCAN+rVV10 is usually too narrow, unless the bands are inverted, so it needn't be nearer the real one than the gap without."], "caution": "The crystal's structure or ground state is in some doubt; see the notes after the results.", "structure": {"cell": {"a": 8.202, "b": 8.129, "c": 8.163, "alpha": 91.83, "beta": 118.54, "gamma": 119.48}, "sites": [["Ag", "1a", 0, 0, 0], ["Ag", "1a", -0.0357, 0.6981, 0.7384], ["Ag", "1a", 0.2261, 0.5934, 0.356], ["Ag", "1a", 0.3364, 0.9517, 0.2493], ["Ag", "1a", 0.4079, 0.1796, 0.9975], ["Ag", "1a", 0.5134, 0.5802, 1.0323], ["Ag", "1a", 0.5827, 0.29, 0.6225], ["Ag", "1a", 0.872, 0.2643, 0.9983], ["Ge", "1a", 0.9265, 0.1387, 0.5143], ["Te", "1a", 0.1606, 0.5218, 0.6594], ["Te", "1a", 0.1583, 0.9923, 0.592], ["Te", "1a", 0.3946, 0.3833, 0.2765], ["Te", "1a", 0.6356, 0.9865, 0.1344], ["Te", "1a", 0.6614, 0.9722, 0.6339], ["Te", "1a", 0.8688, 0.6071, 1.0228]], "relaxed_in": "r²SCAN+rVV10", "starting_structure": "a calculated one from the Alexandria database"}, "ground_state": {"method": "r²SCAN+rVV10", "program": "dft", "energy_above_hull_meV_per_atom": 14, "magnetic_order": "none"}, "notes_on_the_results": {"notes": ["With spin–orbit coupling r²SCAN's bands have no gap, against 0.12 eV without it, and a metal's spectrum with the coupling hasn't been set up here.", "The remaining notes are on the crystal's structure and ground state.", "The crystal's relaxation moved far from the starting structure.", "The crystal lies 14 meV per atom above another structure of this formula, one built by analogy with a form of Ag₈GeS₆, in space group Pna2_1."]}, "run_times": {"this_calculation": ["r²SCAN single point (15 atoms, 3×3×3 k-mesh): 40 s on 4 vCPUs (Intel Xeon).", "r²SCAN single point (15 atoms, 120 k-points): 54 s on 16 vCPUs (Intel Xeon).", "r²SCAN single point with band energies, 4 runs (15 atoms, 4×4×4 k-mesh): from 21 s (bands at 22 k-points) to 99 s (bands at 228 k-points) on 16 vCPUs (Intel Xeon), summing to 3.1 min.", "r²SCAN+SOC single point with band energies (15 atoms, 48 k-points, with a search for the band edges over many further k-points): 2.3 min on 16 vCPUs (Intel Xeon).", "Together these used 1.7 vCPU-hours."]}}